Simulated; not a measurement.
{"step": "SiClOH* → SiOH* + Cl*", "face": "tetragonal MoSi₂(112)", "about": "Part of a network of reactions for the thermal atomic layer deposition of MoSi2 on itself. The slab was cut from the crystal at rev-vdW-DF2's lattice (a = 3.215, c = 7.867 Å), and is 8.3 Å thick, with its lowest 57% of atoms held and Si outermost. In rev-vdW-DF2 it had the lowest surface energy of 19 endings of 9 low-index faces that aren't polar, each in its smallest cell, at chemical potentials midway between those of the film's equilibria with its two neighbouring solids. In rev-vdW-DF2's tests of this slab with Cl, CO and an adatom, a finer k-mesh than the energies' moved an energy of adsorption by up to 0.02 eV (1.8%), a wider cell (where the site was the same) by 0.03 eV (2.3%), and more held layers by 0.09 eV (7.4%), where the percentages are of those energies' mean size. Its outer atoms shift off their symmetric places, in patterns that lie within 0.02 eV a cell of one another. The film is taken to be this form of the crystal, though it may grow in another, or be amorphous.", "method": "Plane-wave PAW DFT in our DFT code. rev-vdW-DF2 made the structures and vibrations, from starts that learned potentials proposed, and r²SCAN+rVV10, optB88-vdW and RPBE are single points on those structures. optB88-vdW is close kin to rev-vdW-DF2, so their agreement shows little, and RPBE has no dispersion, so it binds large fragments too weakly. A star marks what is adsorbed. Each fragment is alone in its cell on a clean face, where a film that grows is crowded and rough. Energies are electronic, with no zero-point energy unless they say so. The slab is Mo24Si60, with its lowest 48 atoms held, in a cell of 1.24 nm² by 25 Å, with a dipole correction. Its k-mesh is 2×2 shifted for structures and 3×3 for energies, which are extrapolated from a Gaussian smearing of 0.2 eV. Each energy had a search for lower electronic states. rev-vdW-DF2's also tested for a magnet, and the other methods have spin only where it found one. Wavenumbers are with the slab held still, so by the reduced mass the stretch of a bond to one of its atoms is too low, by up to about half where that atom is much the lighter. Reactants and products are each at their lowest found, and apart, from runs that aren't among those timed here. Atoms count as bonded within 1.22 times the sum of their covalent radii plus 0.1 Å, and hollows of different stacking aren't told apart.", "search": "The learned potential PET-MAD began 18 scans and 40 guesses with the bonds half made, and refined the lowest, which it also tried at 24 other places. Another learned potential climbed from 32 copies of the lowest tops. DFT tried 2 of the lowest paths, and a lower one may exist. Moves between sites and conformers are taken to be faster than the step. One calculator jumped between all these structures, which is the likely cause of any warning on its trajectory's energy.", "known_errors": ["Against 15 barriers of small molecules on Ru, Rh, Ir and NiAl, derived from measurements (three are those of functionals that match molecular beams, one of them RPBE), the mean absolute error was 0.41 eV (46% of the mean size) in rev-vdW-DF2, 0.50 (55%) in r²SCAN+rVV10, 0.35 (39%) in optB88-vdW and 0.16 (18%) in RPBE. On average rev-vdW-DF2 put the 7 from the gas 0.56 eV (77%) too low, the 5 splittings on the surface 0.29 eV (31%) too low and the 3 recombinations 0.28 eV (22%) too high. In rev-vdW-DF2, 29 differences between them of over 0.2 eV (0.87 on average) were 58% off, and 86% had the right sign. So rev-vdW-DF2 missed our pass mark (0.2 eV and 25%, with differences under 50% off and 85% right in sign). RPBE met it. Trends between faces are barely tested. No measured case had a halogen, a precursor or a large ligand, or was on Mo or a silicide.", "A random 162 steps were searched again on PET-MAD alone, about three times as hard and from another seed. In rev-vdW-DF2 its top was over 0.1 eV lower (about 14% of a typical barrier) in 24, and that much higher in 11. Only 10 of the lower ones were converged saddles that lead to the products, and those were at most 0.5 eV lower.", "As a test of the program alone, VASP made r²SCAN+rVV10 single points on the same structures for 1099 steps of smaller fragments without spin. Its barriers differed from our DFT code's by a mean 0.004 eV (0.6% of their mean size), and by at most 0.03."], "outcome": "The top is a saddle that was converged on DFT's forces, with a negative curvature along its mode. DFT relaxations from its two sides gave the structures before and after it. Those could stop at 0.05 eV/Å, so either may be a shelf and no true minimum.", "top_above_the_reactants_eV": {"rev-vdW-DF2": 0.35, "r²SCAN+rVV10": 0.42, "optB88-vdW": 0.38, "RPBE": 0.37, "range": "0.07 eV, 18% of their mean size (0.07 eV without RPBE)"}, "reaction_energy_eV": {"rev-vdW-DF2": -0.2, "r²SCAN+rVV10": -0.27, "optB88-vdW": -0.11, "RPBE": -0.28, "range": "0.17 eV, 79% of their mean size (0.16 eV without RPBE)", "signs": "agree"}, "rates": {"about": "By transition-state theory, at kT/h over the highest in free energy of the top and the two sides, with no tunnelling, diffusion or count of equivalent paths. Where two fragments meet, a constant is per site, and is to be multiplied by both coverages. The adsorbate's atoms vibrate harmonically on a rigid slab, with imaginary modes and those under 50 cm⁻¹ raised to that, which understates the entropy of what is loosely bound.", "°C": [200, 300, 400], "forward": {"rev-vdW-DF2_zero_point_change_to_the_top_eV": -0.03, "rev-vdW-DF2_prefactor_over_the_top_at_300_°C_per_s": "8.5e+12", "log10_rate_constant_per_s": {"rev-vdW-DF2": [9.5, 10.2, 10.6], "r²SCAN+rVV10": [8.8, 9.5, 10.1], "optB88-vdW": [9.2, 9.9, 10.4], "RPBE": [9.3, 10.0, 10.4], "range": [0.7, 0.7, 0.5], "range_without_RPBE": [0.7, 0.7, 0.5]}}, "backward": {"rev-vdW-DF2_zero_point_change_to_the_top_eV": -0.01, "rev-vdW-DF2_prefactor_over_the_top_at_300_°C_per_s": "5.5e+12", "log10_rate_constant_per_s": {"rev-vdW-DF2": [6.9, 8.0, 8.7], "r²SCAN+rVV10": [5.4, 6.7, 7.6], "optB88-vdW": [7.7, 8.6, 9.2], "RPBE": [5.9, 7.1, 8.0], "range": [2.3, 1.9, 1.6], "range_without_RPBE": [2.3, 1.9, 1.6]}}}, "in_rev-vdW-DF2": {"apart": {"SiClOH*": "Si to 1 Mo and 1 Si", "Cl*": "Cl to 1 Si", "SiOH*": "Si to 1 Mo and 4 Si"}, "along_the_path": {"before": {"eV_against_the_top_on_the_structures_mesh": -0.32, "parting_Si3–Cl4_Å": 2.12, "bonded": "Si to 1 Mo and 1 Si"}, "top": {"eV_against_the_top_on_the_structures_mesh": 0.0, "parting_Si3–Cl4_Å": 2.35, "bonded": "Si to 1 Mo and 2 Si; Cl to 1 Si"}, "after": {"eV_against_the_top_on_the_structures_mesh": -0.72, "parting_Si3–Cl4_Å": 3.66, "bonded": "Si to 1 Mo and 2 Si; Cl to 1 Si"}}, "at_the_top": {"bonds_to_the_slab_Å": {"Si3–Si(s)": [2.37, 2.74], "Si3–Mo(s)": [2.48], "Cl4–Si(s)": [2.54]}, "own_bonds_Å": {"O1–H2": 0.97, "O1–Si3": 1.66, "Si3–Cl4": 2.35}, "bader_charge_e": -0.29, "bader_charges_e": {"O1": -1.38, "H2": 0.58, "Si3": 1.18, "Cl4": -0.67}, "work_function_eV": {"clean": 4.58, "with_it": 4.54}, "d_band_centre_of_the_bonded_atoms_when_clean_eV": -0.28, "largest_move_of_a_slab_atom_Å": 0.45, "wavenumbers_cm-1": "84i 33 66 125 131 204 247 276 304 765 864 3703", "structure_Å": "O1 0.00 0.00 2.39; H2 -0.63 -0.48 2.94; Si3 0.86 -0.89 1.28; Cl4 0.46 -2.95 2.33; Mo(s) 0.74 -1.40 -1.15; Si(s) -0.05 0.97 -0.53; Si(s) 2.85 -0.05 0.31; Si(s) -0.45 -3.27 -0.02"}}, "doubts": ["Some of these results are doubtful; see the notes after them."], "notes_on_the_results": {"doubts": ["SiOH* moves distant atoms of the slab by up to 0.43 Å, so its energy may include a change of the face itself.", "The minimum just after the top lies 0.22 eV below the products apart, so the way back from there is that much higher."]}, "run_times": ["a search for a fragment's poses with the learned potential PET-MAD (88 atoms): 759 s on 16 vCPUs (AMD EPYC).", "a search for a step's saddles with the learned potential PET-MAD (88 atoms): 748 s on 16 vCPUs (AMD EPYC).", "rev-vdW-DF2 search for a saddle and its ends in our DFT code, with the learned potential PET-MAD choosing the steps (88 atoms): 540 s on 16 vCPUs (AMD EPYC).", "rev-vdW-DF2 relaxation of a slab in our DFT code (84 atoms): 23 s on 16 vCPUs (AMD EPYC).", "rev-vdW-DF2 single point on a slab in our DFT code, with a search for lower electronic states, 3 runs (84 to 88 atoms): 16 to 307 s each on 16 vCPUs (AMD EPYC).", "r²SCAN+rVV10 single point on a slab in our DFT code, with a search for lower electronic states, 2 runs (84 to 88 atoms): 92 to 173 s each on 16 vCPUs (AMD EPYC).", "optB88-vdW single point on a slab in our DFT code, with a search for lower electronic states, 2 runs (84 to 88 atoms): 29 to 64 s each on 16 vCPUs (AMD EPYC).", "RPBE single point on a slab in our DFT code, with a search for lower electronic states, 2 runs (84 to 88 atoms): 41 to 52 s each on 16 vCPUs (AMD EPYC).", "searches for saddles and their ends with a learned potential, and not DFT (88 atoms): 11 s on one shared H100.", "rev-vdW-DF2 force constants of an adsorbate by finite differences in our DFT code (88 atoms): 350 s on 16 vCPUs (AMD EPYC)."]}